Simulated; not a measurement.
{"formula": "RbLiCeCl6", "space_group": "P-31c", "property": "orbital make-up of the electronic states", "method": {"name": "r²SCAN+rVV10, with Löwdin's projections of the states", "program": "our DFT code", "known_error": "In our tests on 61 crystals, our DFT code and VASP agreed within 0.05 eV on a centre and 1 point on a share nine times in ten, but another choice of orbitals often changes a share by 10 to 60% of itself, and typically moves a centre by 0.1 eV, or by 0.3 for an early metal's d and 0.7 for a metal's p."}, "notes": ["Our DFT code projects the states on free atoms' orbitals, made orthogonal by Löwdin's method, and our own script averages over energy, so counts and shares are approximate.", "A shell's centre is the mean energy of the middle 80% of its filled states, over all its element's atoms, and its marks are the means around their 10% and 90% points. Its count includes its share of the bonds, so a formally empty shell has one too.", "Energies are from the valence-band top, and states are counted down to −12 eV, or −17 for Rb 4p, Ce 5d and Cl 3p. A shell may have gaps between its marks, so its centre is a mean and needn't be a level. Weight in a distant band can pull a mark far out, and the centre too.", "The shares of the highest filled and the lowest empty state are means over any states that are degenerate with them. Those within 0.3 eV can differ, since a flatter band nearby can outweigh that state.", "The rest of the states lies in shells that aren't named, such as most elements' outer s, or in no orbital, as between the atoms. Most metals' empty p shells aren't projected on, so their neighbours' counts and shares take in part of that weight.", "The d shell of Ce is wide enough to take in part of the neighbours' states, so its weight in the filled states can be too high.", "These states are calculated without spin–orbit coupling, which would split Ce 4f and Rb 4p.", "The remaining notes are on the crystal's structure and ground state.", "The gap of a halide in r²SCAN+rVV10 is typically 25 to 35% too narrow, by our tests."], "values": {"filled_shells": {"Rb 4p": {"electrons_per_atom": 6.0, "centre_eV": -7.96, "lower_mark_eV": -8.0, "upper_mark_eV": -7.9}, "Ce 5d": {"electrons_per_atom": 2.0, "centre_eV": null, "lower_mark_eV": null, "upper_mark_eV": -0.9}, "Ce 4f": {"electrons_per_atom": 0.9, "centre_eV": -0.51, "lower_mark_eV": -1.0, "upper_mark_eV": -0.2}, "Cl 3p": {"electrons_per_atom": 5.5, "centre_eV": -0.86, "lower_mark_eV": -1.9, "upper_mark_eV": -0.1}}, "shares_within_0.3_eV_of_the_valence_band_top_percent": {"Cl 3p": 96, "Ce 4f": 2, "the rest": 1}, "shares_within_0.3_eV_of_the_conduction_band_bottom_percent": {"Ce 4f": 97, "Cl 3p": 3}, "shares_of_the_highest_filled_state_percent": {"Cl 3p": 97, "Ce 4f": 2, "the rest": 1}, "shares_of_the_lowest_empty_state_percent": {"Ce 4f": 100}}, "structure": {"cell": {"a": 6.712, "c": 14.269}, "sites": [["Rb", "2b", 0, 0, 0], ["Li", "2c", "1/3", "2/3", 0.25], ["Ce", "2d", "2/3", "1/3", 0.25], ["Cl", "12i", 0.0066, 0.3734, 0.1451]], "relaxed_in": "r²SCAN+rVV10", "starting_structure": "a calculated one from the Alexandria database"}, "ground_state": {"method": "r²SCAN+rVV10", "program": "our DFT code", "energy_above_hull_meV_per_atom": 29, "magnetic_order": "none"}, "notes_on_the_results": {"notes": ["Part of Ce 5d lies far down, among the s bands, which pull its lower mark down to −13.1 eV, and can pull its centre too, which comes out at −3.29 eV, so neither is given as a value.", "The highest energy at which Rb 4p holds most of the states is −7.90 eV, and the next band begins 5.80 eV above that."]}, "run_times": {"this_property": ["Our DFT code, r²SCAN+rVV10 single point with density of states (18 atoms, 75 k-points, 400-point k-mesh for the density of states): 59 s on 16 vCPUs (Intel Xeon)."]}}